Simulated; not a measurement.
{"formula": "C12H9Br2IN2Zn", "space_group": "P-1", "property": "band gap", "method": {"name": "HSE06, without phonons or spin–orbit coupling, but for the values that name the coupling", "program": "dft", "known_error": ""}, "notes": ["The change that spin–orbit coupling makes to the gap is from HSE06 made self-consistent with it.", "Coordinates of k are in the reciprocal axes of the conventional cell."], "values": {"band_gap_eV": 2.61, "gap_type": "indirect, but nearly direct", "valence_top_at": "zone-boundary point k = (0.5, 0.5, 0.5)", "conduction_bottom_at": "zone-boundary point k = (0.5, 0, 0.5)", "least_direct_gap_eV": 2.63, "least_direct_gap_at": "zone-boundary point k = (0.5, 0, 0.5)", "band_gap_with_spin_orbit_eV": 2.56, "gap_type_with_spin_orbit": "direct, or nearly so", "least_direct_gap_with_spin_orbit_eV": 2.56}, "structure": {"cell": {"a": 7.586, "b": 8.748, "c": 11.159, "alpha": 88.18, "beta": 71.34, "gamma": 86.34}, "sites": [["N", "2i", 0.0469, 0.0269, 0.2383], ["N", "2i", 0.2498, 0.9429, 0.0027], ["H", "2i", 0.0354, 0.4418, 0.3491], ["H", "2i", 0.1379, 0.0216, 0.5875], ["H", "2i", 0.1564, 0.7549, 0.5068], ["H", "2i", 0.2339, 0.3649, 0.1336], ["H", "2i", 0.2652, 0.6579, 0.9329], ["H", "2i", 0.3554, 0.1612, 0.9744], ["H", "2i", 0.4021, -0.0046, 0.4135], ["H", "2i", 0.4365, 0.1085, 0.7933], ["H", "2i", 0.4264, 0.5536, 0.7217], ["Zn", "2i", 0.1022, 0.815, 0.1576], ["C", "2i", 0.0378, 0.3252, 0.3186], ["C", "2i", 0.0588, 0.9319, 0.6458], ["C", "2i", 0.0681, 0.7836, 0.6019], ["C", "2i", 0.1499, 0.2827, 0.1982], ["C", "2i", 0.1511, 0.1324, 0.161], ["C", "2i", 0.2633, 0.0806, 0.0359], ["C", "2i", 0.3402, 0.7334, 0.8573], ["C", "2i", 0.3443, 0.8892, 0.8802], ["C", "2i", 0.4363, 0.9864, 0.7808], ["C", "2i", 0.4306, 0.6744, 0.7379], ["C", "2i", 0.4736, 0.2286, 0.3589], ["C", "2i", 0.472, 0.0727, 0.3378], ["I", "2i", 0.3331, 0.311, 0.5413], ["Br", "2i", 0.1203, 0.3432, 0.8677], ["Br", "2i", 0.3135, 0.6736, 0.2396]], "relaxed_in": "r²SCAN+rVV10", "starting_structure": "a measured one from the Crystallography Open Database"}, "ground_state": {"method": "r²SCAN+rVV10", "program": "dft", "energy_above_hull_meV_per_atom": 246, "band_gap_eV": 1.94, "band_gap_with_spin_orbit_eV": 1.89, "magnetic_order": "none"}, "run_times": {"this_property": ["HSE06 single point with band energies, 2 runs (54 atoms): 14 s (8 k-points, bands at 1 k-point) and 21 s (18 k-points, bands at 6 k-points) on 32 vCPUs (AMD EPYC).", "HSE06+SOC single point with band energies (54 atoms, 8 k-points, bands at 1 k-point): 1.8 min on 32 vCPUs (AMD EPYC).", "Together these used 75 vCPU-minutes."]}}